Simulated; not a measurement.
{"formula": "B2AsP", "space_group": "P-4m2", "property": "point defect", "of": {"defect": "As vacancy"}, "method": {"name": "r²SCAN supercell at one k-point, searched from several starting structures in PBEsol, corrected for its size, and set against HSE06's band edges", "program": "VASP 6.6.1, with our DFT code for the band edges and the permittivity, and pydefect 0.10.1 for the correction", "known_error": "Seven anion vacancies' levels were 0.6 eV from measured ones on average; formation energies were 0.5 eV off for Schottky and Frenkel pairs, nearly all in halides, and a like calculation of neutral oxygen vacancies was 0.8 eV off."}, "notes": ["Charges from +3 to −3 were calculated, in a supercell of 68 atoms whose images lie 9.9 Å apart. There, at one mean-value k-point, away from Γ, VASP relaxed 21 defect structures with PBEsol, and then, with r²SCAN, the best at each charge that the defect held. A relaxation stops, often at its first step in the second functional, once it is predicted to gain under 4 meV more in the first or 8 meV in the second, and that gain is counted. One that runs out of steps may have up to 50 meV left. The size correction (after Kumagai and Oba) uses a static permittivity of 9.1 to 9.2 by axis.", "The remaining notes are on the crystal's structure and ground state.", "The gap in r²SCAN is typically 20 to 30% too narrow, by our tests."], "caution": "Some of these results are doubtful; see the notes after them.", "structure": {"cell": {"a": 3.293, "c": 4.661}, "sites": [["B", "2g", 0, 0.5, 0.2624], ["As", "1a", 0, 0, 0], ["P", "1c", 0.5, 0.5, 0.5]], "relaxed_in": "r²SCAN", "starting_structure": "a calculated one from the Alexandria database"}, "values": {"host_band_gap_eV": 1.8, "stable_charges": [1, 0, -1], "further_charges_may_be_stable": true, "transition_levels": [{"charges": "+1/0", "above_valence_band_eV": 0.81, "below_conduction_band_eV": 0.99}, {"charges": "0/-1", "above_valence_band_eV": 1.8, "below_conduction_band_eV": 0.0}], "formation_energy_with_fermi_level_at_valence_band_top_eV": {"+2": 5.37, "+1": 4.55, "0": 5.36, "-1": 7.16, "-2": 9.3}, "formation_energy_with_fermi_level_in_mid_gap_eV": 5.36, "growth_for_these_energies": {"favours_the_defect": "most", "chemical_potentials_from_elements_at_0_K_eV": {"As": 0.0}, "in_equilibrium_with": ["the phases into which the crystal would decompose, in its place", "elemental As"]}, "unpaired_electrons": {"+1": 0, "0": 1, "-1": 0}, "capture_of_a_carrier": {"charge_before": 1, "captures": "electron", "zero_phonon_line_eV": 0.99, "relaxation_energy_eV": 0.07, "mean_phonon_energy_meV": null, "huang_rhys_factor": null, "classical_barrier_to_nonradiative_capture_eV": null, "emission_peak_if_radiative_eV": 0.93, "emission_width_at_300_K_eV": 0.14}}, "ground_state": {"method": "r²SCAN", "program": "our DFT code", "energy_above_hull_meV_per_atom": 29, "magnetic_order": "none"}, "notes_on_the_results": {"notes": ["Aligned by the mean electrostatic potential, HSE06's valence-band top lies 0.34 eV below r²SCAN's, and its conduction-band bottom 0.16 eV above r²SCAN's, whose gap is 1.31 eV with the supercell's settings. Unless it is said below, a deep level stays put while those edges move, so its depth changes by that edge's shift.", "At a charge of +1, its 4 nearest B (at first 2.05 Å away) move about 0.1 Å outwards. At a charge of 0, with one unpaired electron and 67% of the atoms' spin on three B, its 4 nearest B (at first 2.05 Å away) move about 0.05 Å outwards. At a charge of −1, its 4 nearest B (at first 2.05 Å away) move by up to 0.3 Å inwards.", "These energies put the crystal 29 meV per atom above its competing phases of other formulas, which is within the functional's error, so it is taken as level with them, which narrows the chemical potentials' range or fixes them.", "At a charge of +1 the defect can capture an electron from the conduction-band bottom, which frees 0.99 eV. The atoms then move, by 0.8 amu^½ Å in mass-weighted distance, and give 0.07 eV to phonons, so the emission peaks at 0.93 eV. They relax too little within the cell for the phonons' energy to be told from noise, but by a classical estimate the band is 0.14 eV wide at half its height at 300 K. As it came, that energy is 63 meV, for a Huang–Rhys factor of 1.1, which is only for information. The two states' parabolas cross 3.2 eV up, which is the classical barrier to capture without light. Any error in HSE06's gap passes into these energies. With so little relaxation the barrier can't be told from noise either. In our tests in GaN, this method's emission peaks were 0.15 to 0.9 eV too low.", "With the Fermi level at the conduction-band bottom, P on As's site and a distant vacancy of P together cost 3.2 eV less, so there this vacancy may turn into such a pair.", "With the Fermi level at the valence-band top, the formation energy is 6.63 eV at a charge of +3 and 12.12 eV at −3. By these runs those charges are never stable, and in a larger cell the defect may not keep them.", "At a charge of +2 and −2, where it isn't stable, the last carriers may be the band's own, which only so small a cell holds near the defect. The level (0/−1) lies inside r²SCAN's own conduction band, and would leave the gap if it moved with that edge to HSE06's. The level (0/−1) lies so near the conduction-band bottom that the charge −1 may not be stable."]}, "run_times": {"this_property": ["Our DFT code, r²SCAN single point (4 atoms, 245 k-points): 5 s on 4 vCPUs (Intel Xeon).", "Our DFT code, HSE06 single point with band energies (4 atoms, 256 k-points, bands at 3 k-points): 16 s on 16 vCPUs (Intel Xeon).", "Our DFT code, r²SCAN single point with band energies (4 atoms, 567 k-points, bands at 4 k-points): 7 s on 4 vCPUs (Intel Xeon).", "Our DFT code, r²SCAN DFPT Γ-point phonons, permittivity and Born charges with their ground state (4 atoms, 490 k-points, 1,690-point k-mesh for the density and further k-points of its own for the field's response): 53 s on 4 vCPUs (AMD EPYC).", "pydefect, finite-size charge corrections, 26 runs: 2 to 3 s each on 4 vCPUs, summing to 68 s.", "Its runs, timed or not, include those on the perfect crystal, and any on an element, but not those behind its hull of competing phases."]}}